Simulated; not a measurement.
{"formula": "La2CoIrO6", "space_group": "P2_1/c", "property": "a calculation that gave no result", "of": {"calculation": "magnetocrystalline anisotropy", "settings": {"functional": "r2SCAN", "self-consistent": false}}, "method": {"name": "magnetocrystalline anisotropy, for the crystal as relaxed in r²SCAN+U (U = 2.3 eV on Co)", "program": "dft"}, "notes": ["The remaining notes are on the crystal's structure and ground state.", "The ground state's two gaps alone don't show whether spin–orbit coupling has inverted the bands.", "The magnetic orders were compared without spin–orbit coupling, which is strong on Ir, and can change which is lowest.", "r²SCAN+U can choose the wrong magnetic order, or give one to a crystal that really has none."], "caution": "The crystal's structure or ground state is in some doubt; see the notes after the results.", "structure": {"cell": {"a": 5.503, "b": 5.816, "c": 9.534, "beta": 124.43}, "sites": [["La", "4e", 0.231, 0.0554, 0.7475], ["Co", "2a", 0, 0, 0], ["Ir", "2d", 0.5, 0, 0.5], ["O", "4e", 0.1558, 0.2024, 0.4516], ["O", "4e", 0.2677, 0.7074, 0.4576], ["O", "4e", 0.3365, 0.0233, 0.253]], "relaxed_in": "r²SCAN+U (U = 2.3 eV on Co)", "starting_structure": "a calculated one from the Materials Project"}, "ground_state": {"method": "r²SCAN+U", "program": "dft", "energy_above_hull_meV_per_atom": 0, "magnetic_order": "ferromagnetic"}, "notes_on_the_results": {"notes": ["The anisotropy is not settled, since the spins' response to spin–orbit coupling comes out unstable. An unstable response may be the method's fault, or the calculated collinear order may be no minimum.", "The remaining notes are on the crystal's structure and ground state.", "The crystal has moments on Ir, which has no U, and in our tests on such compounds so narrow a gap in r²SCAN+U was typically a seventh of HSE06's."]}, "run_times": {"this_calculation": ["r²SCAN single point with force-theorem magnetic anisotropy, stopped by an error, 3 runs (20 atoms, 60 k-points, spin-polarised): 33 s to 2.5 min each on 16 vCPUs, summing to 4.4 min."]}}